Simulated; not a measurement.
{"material": "monolayer MoSSe (S side down) on NiSi₂(110)", "family": "contacts to monolayer semiconductors", "design": {"channel": "S-down-MoSSe", "contact": "NiSi2", "face": "(110)"}, "system": "monolayer MoSSe (S side down) on NiSi₂(110)", "channel": "MoSSe (S side down)", "contact": "NiSi₂", "contact_structure": "fluorite", "contact_face": "(110)", "method": "One unstrained sheet on a slab of the contact, relaxed in r²SCAN+rVV10 by our DFT code, with 0.1 eV of Gaussian smearing, from a structure that the learned potential PET-MAD had chosen and relaxed. The free sheet's HSE06 band edges, with spin–orbit shifts from r²SCAN in VASP, are placed by the electrostatic potential at the sheet's innermost atoms. The values are the cells' weighted mean.", "check_against_measurements": {"summary": "Against published spectra of 18 monolayers on clean conductors (such as those of Bruix et al.), hole barriers were 0.20 eV off (root mean square, and 0.64 at worst), and the change from one channel to another 0.13 eV off, while three monolayer transistors' electron barriers (Xing et al. and Liu et al.) were 0.16 to 0.63 eV under the calculated ones. The change from one contact to another is much less sure: in those spectra it was 0.23 eV off, no better than predicting no change (0.20), and in devices, mostly of thicker flakes that were calculated as one sheet, it was 0.34 eV off against 0.42, a gain that rests on one laboratory's series, with only 5 of 14 large calculated changes measured at half their size or more. One more measured contact gave no result, as its relaxation didn't settle. A later comparison, with one spectrum each of MoSSe, WSSe, PtTe₂, phosphorene, arsenene and PbI₂ (such as that of Sakano et al.), was worse: their hole barriers were 0.38 eV off (0.73 for phosphorene), and a change of channel 0.41 eV, against 0.73 for predicting none. Beyond those, only the dichalcogenides of Mo and W, PtSe₂, InSe and GaSe were compared. The other properties, the metallic compounds and most of the other contacts weren't.", "properties": {"electron barrier": {"bar": "missed, with an error of 0.23 eV in a change of contact in spectra, against 0.20 for predicting no change, though it met the bar in devices and, over all the spectra, for a change of channel", "least_change_taken_as_resolved": "0.45 eV"}, "hole barrier": {"bar": "missed, with an error of 0.23 eV in a change of contact in spectra, against 0.20 for predicting no change, though it met the bar in devices and, over all the spectra, for a change of channel", "least_change_taken_as_resolved": "0.45 eV"}}, "failed": {"a barrier's change between two contacts, against spectra": "an error in a change of 0.23 eV, against a bar of 0.40 and 0.20 for predicting no change, though it beat that against devices"}}, "limits": "This is an ideal, clean and static contact to an undoped sheet, unlike a metal that is evaporated straight onto one. The free sheet's edges are moved rigidly, which leaves out the contact's screening of the gap and the mixing of their states. Barriers read from transistors can be far lower. Only pure Fe, Co and Ni have spin, and no charge density wave is looked for, though a contact's free top layer can relax into one. The sheet can shift one thin slab's work function by up to about 0.3 eV.", "notes": ["its edges are moved with the potential at its middle, so once carriers enter a band that lies on one side, the barriers can be off by about 0.3 eV"], "definitions": "The electron barrier is the sheet's conduction edge less the Fermi level, and the hole barrier the Fermi level less its valence edge. The spacing is between the two facing planes of atoms. The work of separation parts the two without letting either relax.", "free_sheet": {"structure": "Janus 2H", "lattice_A": [3.237, 3.237], "ionisation_energy_eV": 6.376, "electron_affinity_eV": 4.429}, "values": {"electron_barrier_eV": 0.641, "hole_barrier_eV": 1.306, "work_function_of_slab_underside_eV": 5.033, "vacuum_level_change_on_adding_sheet_eV": -0.688, "rigid_work_of_separation_J_per_m2": 0.378, "spacing_between_outer_planes_A": 3.175}, "cells": [{"contact_thickness": "5 planes", "contact_strains": [0.0429, 0.0218], "area_A2": 108.87, "weight": 0.5, "values": {"electron_barrier_eV": 0.702, "hole_barrier_eV": 1.245, "work_function_of_slab_underside_eV": 5.086, "vacuum_level_change_on_adding_sheet_eV": -0.679, "rigid_work_of_separation_J_per_m2": 0.376, "spacing_between_outer_planes_A": 3.175}, "largest_force_eV_per_A": 0.039, "structure_from_learned_potential": {"cell_A": [[-9.71, 0.0, 0.0], [3.237, -11.212, 0.0], [0.0, 0.0, 27.91]], "symbols": ["Mo", "S", "Se", "Mo", "S", "Se", "Mo", "S", "Se", "Mo", "S", "Se", "Mo", "S", "Se", "Mo", "S", "Se", "Mo", "S", "Se", "Mo", "S", "Se", "Mo", "S", "Se", "Mo", "S", "Se", "Mo", "S", "Se", "Mo", "S", "Se", "Si", "Si", "Si", "Si", "Si", "Si", "Si", "Si", "Si", "Si", "Ni", "Ni", "Ni", "Ni", "Ni", "Si", "Si", "Si", "Si", "Si", "Si", "Si", "Si", "Si", "Si", "Ni", "Ni", "Ni", "Ni", "Ni", "Si", "Si", "Si", "Si", "Si", "Si", "Si", "Si", "Si", "Si", "Ni", "Ni", "Ni", "Ni", "Ni", "Si", "Si", "Si", "Si", "Si", "Si", "Si", "Si", "Si", "Si", "Ni", "Ni", "Ni", "Ni", "Ni", "Si", "Si", "Si", "Si", "Si", "Si", "Si", "Si", "Si", "Si", "Ni", "Ni", "Ni", "Ni", "Ni"], "positions_A": [[-7.316, -18.674, 19.227], [-7.313, -16.809, 17.705], [-7.316, -16.804, 20.91], [-8.934, -15.873, 19.218], [-8.931, -14.002, 17.7], [-8.94, -14.003, 20.9], [-10.557, -13.068, 19.209], [-10.544, -11.192, 17.698], [-10.558, -11.203, 20.903], [-4.073, -18.685, 19.203], [-4.087, -16.811, 17.678], [-4.067, -16.812, 20.884], [-5.696, -15.876, 19.22], [-5.702, -14.012, 17.691], [-5.69, -14.004, 20.898], [-7.315, -13.072, 19.221], [-7.324, -11.205, 17.7], [-7.309, -11.201, 20.904], [-8.934, -10.265, 19.23], [-8.94, -8.404, 17.702], [-8.927, -8.393, 20.906], [-0.849, -18.68, 19.193], [-0.835, -16.802, 17.674], [-0.853, -16.811, 20.878], [-2.463, -15.865, 19.19], [-2.456, -13.986, 17.655], [-2.463, -14.009, 20.888], [-4.075, -13.072, 19.201], [-4.078, -11.201, 17.678], [-4.081, -11.207, 20.89], [-5.696, -10.269, 19.206], [-5.699, -8.416, 17.656], [-5.694, -8.401, 20.888], [-2.464, -10.267, 19.214], [-2.45, -8.395, 17.689], [-2.472, -8.396, 20.894], [0.033, -0.041, 14.575], [-3.216, -2.273, 14.555], [0.01, -6.751, 14.551], [-6.454, -4.534, 14.55], [-3.213, -9.02, 14.563], [-8.113, -2.186, 14.56], [-1.63, -4.458, 14.551], [1.598, -8.941, 14.546], [-4.871, -6.675, 14.554], [-4.888, 0.046, 14.573], [0.815, -4.479, 14.459], [-2.435, -6.734, 14.461], [-2.429, -0.005, 14.461], [-5.661, -8.963, 14.503], [-5.668, -2.249, 14.505], [-6.473, -7.848, 12.698], [0.0, -10.091, 12.698], [0.0, -3.364, 12.698], [-6.473, -1.121, 12.698], [-3.237, -5.606, 12.698], [-4.855, -10.091, 12.698], [-1.618, -1.121, 12.698], [-8.092, -5.606, 12.698], [-4.855, -3.364, 12.698], [-1.618, -7.848, 12.698], [-8.901, -1.121, 12.581], [-2.428, -3.364, 12.581], [0.809, -7.848, 12.581], [-5.664, -5.606, 12.581], [-2.428, -10.091, 12.581], [-6.473, -4.485, 10.775], [0.0, -6.727, 10.775], [0.0, 0.0, 10.775], [-3.237, -8.97, 10.775], [-3.237, -2.242, 10.775], [-4.855, -6.727, 10.775], [1.618, -8.97, 10.775], [-8.092, -2.242, 10.775], [-4.855, 0.0, 10.775], [-1.618, -4.485, 10.775], [-5.664, -8.97, 10.789], [-2.428, 0.0, 10.789], [0.809, -4.485, 10.789], [-5.664, -2.242, 10.789], [-2.428, -6.727, 10.789], [-6.473, -1.121, 8.876], [0.0, -3.364, 8.876], [-6.473, -7.848, 8.876], [-3.237, -5.606, 8.876], [0.0, -10.091, 8.876], [-4.855, -3.364, 8.876], [-8.092, -5.606, 8.876], [-4.855, -10.091, 8.876], [-1.618, -7.848, 8.876], [-1.618, -1.121, 8.876], [-5.664, -5.606, 8.959], [0.809, -7.848, 8.959], [-8.901, -1.121, 8.959], [-2.428, -10.091, 8.959], [-2.428, -3.364, 8.959], [-3.237, -8.97, 7.0], [-9.71, 0.0, 7.0], [-6.473, -4.485, 7.0], [-3.237, -2.242, 7.0], [0.0, -6.727, 7.0], [-4.855, 0.0, 7.0], [-8.092, -2.242, 7.0], [-4.855, -6.727, 7.0], [-1.618, -4.485, 7.0], [1.618, -8.97, 7.0], [-5.664, -2.242, 7.109], [0.809, -4.485, 7.109], [-5.664, -8.97, 7.109], [-2.428, -6.727, 7.109], [-2.428, 0.0, 7.109]]}, "structure_after_dft": {"cell_A": [[-9.71, 0.0, 0.0], [3.237, -11.212, 0.0], [0.0, 0.0, 27.91]], "symbols": ["Mo", "S", "Se", "Mo", "S", "Se", "Mo", "S", "Se", "Mo", "S", "Se", "Mo", "S", "Se", "Mo", "S", "Se", "Mo", "S", "Se", "Mo", "S", "Se", "Mo", "S", "Se", "Mo", "S", "Se", "Mo", "S", "Se", "Mo", "S", "Se", "Si", "Si", "Si", "Si", "Si", "Si", "Si", "Si", "Si", "Si", "Ni", "Ni", "Ni", "Ni", "Ni", "Si", "Si", "Si", "Si", "Si", "Si", "Si", "Si", "Si", "Si", "Ni", "Ni", "Ni", "Ni", "Ni", "Si", "Si", "Si", "Si", "Si", "Si", "Si", "Si", "Si", "Si", "Ni", "Ni", "Ni", "Ni", "Ni", "Si", "Si", "Si", "Si", "Si", "Si", "Si", "Si", "Si", "Si", "Ni", "Ni", "Ni", "Ni", "Ni", "Si", "Si", "Si", "Si", "Si", "Si", "Si", "Si", "Si", "Si", "Ni", "Ni", "Ni", "Ni", "Ni"], "positions_A": [[-7.312, -18.675, 19.237], [-7.315, -16.807, 17.713], [-7.314, -16.802, 20.925], [-8.932, -15.866, 19.23], [-8.928, -14.0, 17.712], [-8.938, -14.0, 20.925], [-10.551, -13.068, 19.22], [-10.54, -11.192, 17.705], [-10.561, -11.2, 20.918], [-4.078, -18.681, 19.211], [-4.091, -16.812, 17.684], [-4.066, -16.807, 20.899], [-5.696, -15.872, 19.226], [-5.706, -14.007, 17.697], [-5.686, -14.001, 20.913], [-7.316, -13.07, 19.232], [-7.328, -11.203, 17.709], [-7.304, -11.198, 20.921], [-8.933, -10.26, 19.243], [-8.941, -8.404, 17.714], [-8.925, -8.39, 20.928], [-0.843, -18.675, 19.197], [-0.829, -16.796, 17.679], [-0.853, -16.809, 20.895], [-2.46, -15.868, 19.194], [-2.454, -13.988, 17.663], [-2.464, -14.008, 20.895], [-4.077, -13.067, 19.203], [-4.077, -11.198, 17.675], [-4.078, -11.203, 20.898], [-5.695, -10.268, 19.208], [-5.701, -8.408, 17.664], [-5.69, -8.398, 20.895], [-2.46, -10.263, 19.214], [-2.446, -8.391, 17.692], [-2.473, -8.395, 20.908], [0.037, -0.055, 14.543], [-3.216, -2.292, 14.532], [0.017, -6.77, 14.539], [-6.45, -4.545, 14.533], [-3.212, -9.039, 14.541], [-8.114, -2.172, 14.542], [-1.631, -4.441, 14.539], [1.596, -8.92, 14.531], [-4.877, -6.664, 14.534], [-4.89, 0.055, 14.542], [0.817, -4.476, 14.457], [-2.434, -6.735, 14.464], [-2.429, -0.001, 14.465], [-5.659, -8.966, 14.499], [-5.666, -2.243, 14.499], [-6.473, -7.848, 12.692], [0.0, -10.091, 12.692], [0.0, -3.364, 12.692], [-6.473, -1.121, 12.692], [-3.237, -5.606, 12.692], [-4.855, -10.091, 12.692], [-1.618, -1.121, 12.692], [-8.092, -5.606, 12.692], [-4.855, -3.364, 12.692], [-1.618, -7.848, 12.692], [-8.901, -1.121, 12.579], [-2.428, -3.364, 12.579], [0.809, -7.848, 12.579], [-5.664, -5.606, 12.579], [-2.428, -10.091, 12.579], [-6.473, -4.485, 10.77], [0.0, -6.727, 10.77], [0.0, 0.0, 10.77], [-3.237, -8.97, 10.77], [-3.237, -2.242, 10.77], [-4.855, -6.727, 10.77], [1.618, -8.97, 10.77], [-8.092, -2.242, 10.77], [-4.855, 0.0, 10.77], [-1.618, -4.485, 10.77], [-5.664, -8.97, 10.779], [-2.428, 0.0, 10.779], [0.809, -4.485, 10.779], [-5.664, -2.242, 10.779], [-2.428, -6.727, 10.779], [-6.473, -1.121, 8.873], [0.0, -3.364, 8.873], [-6.473, -7.848, 8.873], [-3.237, -5.606, 8.873], [0.0, -10.091, 8.873], [-4.855, -3.364, 8.873], [-8.092, -5.606, 8.873], [-4.855, -10.091, 8.873], [-1.618, -7.848, 8.873], [-1.618, -1.121, 8.873], [-5.664, -5.606, 8.949], [0.809, -7.848, 8.949], [-8.901, -1.121, 8.949], [-2.428, -10.091, 8.949], [-2.428, -3.364, 8.949], [-3.237, -8.97, 7.016], [-9.71, 0.0, 7.016], [-6.473, -4.485, 7.016], [-3.237, -2.242, 7.016], [0.0, -6.727, 7.016], [-4.855, 0.0, 7.016], [-8.092, -2.242, 7.016], [-4.855, -6.727, 7.016], [-1.618, -4.485, 7.016], [1.618, -8.97, 7.016], [-5.664, -2.242, 7.103], [0.809, -4.485, 7.103], [-5.664, -8.97, 7.103], [-2.428, -6.727, 7.103], [-2.428, 0.0, 7.103]]}}, {"contact_thickness": "6 planes", "contact_strains": [0.0429, 0.0218], "area_A2": 108.87, "weight": 0.5, "values": {"electron_barrier_eV": 0.58, "hole_barrier_eV": 1.367, "work_function_of_slab_underside_eV": 4.981, "vacuum_level_change_on_adding_sheet_eV": -0.697, "rigid_work_of_separation_J_per_m2": 0.38, "spacing_between_outer_planes_A": 3.174}, "largest_force_eV_per_A": 0.007, "structure_from_learned_potential": {"cell_A": [[-9.71, 0.0, 0.0], [3.237, -11.212, 0.0], [0.0, 0.0, 29.791]], "symbols": ["Mo", "S", "Se", "Mo", "S", "Se", "Mo", "S", "Se", "Mo", "S", "Se", "Mo", "S", "Se", "Mo", "S", "Se", "Mo", "S", "Se", "Mo", "S", "Se", "Mo", "S", "Se", "Mo", "S", "Se", "Mo", "S", "Se", "Mo", "S", "Se", "Si", "Si", "Si", "Si", "Si", "Si", "Si", "Si", "Si", "Si", "Ni", "Ni", "Ni", "Ni", "Ni", "Si", "Si", "Si", "Si", "Si", "Si", "Si", "Si", "Si", "Si", "Ni", "Ni", "Ni", "Ni", "Ni", "Si", "Si", "Si", "Si", "Si", "Si", "Si", "Si", "Si", "Si", "Ni", "Ni", "Ni", "Ni", "Ni", "Si", "Si", "Si", "Si", "Si", "Si", "Si", "Si", "Si", "Si", "Ni", "Ni", "Ni", "Ni", "Ni", "Si", "Si", "Si", "Si", "Si", "Si", "Si", "Si", "Si", "Si", "Ni", "Ni", "Ni", "Ni", "Ni", "Si", "Si", "Si", "Si", "Si", "Si", "Si", "Si", "Si", "Si", "Ni", "Ni", "Ni", "Ni", "Ni"], "positions_A": [[-7.313, -18.655, 21.107], [-7.31, -16.79, 19.585], [-7.314, -16.786, 22.791], [-8.93, -15.855, 21.098], [-8.927, -13.983, 19.583], [-8.938, -13.984, 22.781], [-10.555, -13.049, 21.089], [-10.539, -11.173, 19.577], [-10.556, -11.185, 22.783], [-4.069, -18.667, 21.083], [-4.086, -16.793, 19.558], [-4.063, -16.793, 22.763], [-5.694, -15.859, 21.1], [-5.701, -13.995, 19.572], [-5.685, -13.986, 22.778], [-7.312, -13.053, 21.103], [-7.323, -11.187, 19.58], [-7.305, -11.182, 22.786], [-8.93, -10.248, 21.112], [-8.938, -8.387, 19.585], [-8.923, -8.374, 22.787], [-0.846, -18.663, 21.07], [-0.83, -16.783, 19.553], [-0.852, -16.793, 22.756], [-2.459, -15.846, 21.067], [-2.453, -13.965, 19.53], [-2.46, -13.991, 22.767], [-4.072, -13.055, 21.08], [-4.075, -11.183, 19.557], [-4.078, -11.188, 22.768], [-5.694, -10.251, 21.086], [-5.696, -8.399, 19.532], [-5.69, -8.383, 22.767], [-2.46, -10.248, 21.093], [-2.446, -8.374, 19.568], [-2.47, -8.377, 22.773], [0.046, -0.057, 16.443], [-3.2, -2.295, 16.427], [0.027, -6.772, 16.422], [-6.44, -4.551, 16.42], [-3.201, -9.037, 16.431], [-8.125, -2.171, 16.429], [-1.647, -4.439, 16.423], [1.582, -8.921, 16.418], [-4.885, -6.659, 16.424], [-4.902, 0.061, 16.441], [0.815, -4.479, 16.351], [-2.436, -6.735, 16.353], [-2.43, -0.006, 16.354], [-5.662, -8.961, 16.395], [-5.669, -2.251, 16.398], [-6.473, -7.848, 14.591], [0.0, -10.091, 14.591], [0.0, -3.364, 14.591], [-6.473, -1.121, 14.591], [-3.237, -5.606, 14.591], [-4.855, -10.091, 14.591], [-1.618, -1.121, 14.591], [-8.092, -5.606, 14.591], [-4.855, -3.364, 14.591], [-1.618, -7.848, 14.591], [-8.901, -1.121, 14.421], [-2.428, -3.364, 14.421], [0.809, -7.848, 14.421], [-5.664, -5.606, 14.421], [-2.428, -10.091, 14.421], [-6.473, -4.485, 12.625], [0.0, -6.727, 12.625], [0.0, 0.0, 12.625], [-3.237, -8.97, 12.625], [-3.237, -2.242, 12.625], [-4.855, -6.727, 12.625], [1.618, -8.97, 12.625], [-8.092, -2.242, 12.625], [-4.855, 0.0, 12.625], [-1.618, -4.485, 12.625], [-5.664, -8.97, 12.69], [-2.428, 0.0, 12.69], [0.809, -4.485, 12.69], [-5.664, -2.242, 12.69], [-2.428, -6.727, 12.69], [-6.473, -1.121, 10.796], [0.0, -3.364, 10.796], [-6.473, -7.848, 10.796], [-3.237, -5.606, 10.796], [0.0, -10.091, 10.796], [-4.855, -3.364, 10.796], [-8.092, -5.606, 10.796], [-4.855, -10.091, 10.796], [-1.618, -7.848, 10.796], [-1.618, -1.121, 10.796], [-5.664, -5.606, 10.74], [0.809, -7.848, 10.74], [-8.901, -1.121, 10.74], [-2.428, -10.091, 10.74], [-2.428, -3.364, 10.74], [-3.237, -8.97, 8.848], [-9.71, 0.0, 8.848], [-6.473, -4.485, 8.848], [-3.237, -2.242, 8.848], [0.0, -6.727, 8.848], [-4.855, 0.0, 8.848], [-8.092, -2.242, 8.848], [-4.855, -6.727, 8.848], [-1.618, -4.485, 8.848], [1.618, -8.97, 8.848], [-5.664, -2.242, 8.986], [0.809, -4.485, 8.986], [-5.664, -8.97, 8.986], [-2.428, -6.727, 8.986], [-2.428, 0.0, 8.986], [-3.237, -5.606, 7.0], [-6.473, -7.848, 7.0], [-6.473, -1.121, 7.0], [0.0, -10.091, 7.0], [0.0, -3.364, 7.0], [-1.618, -7.848, 7.0], [-4.855, -10.091, 7.0], [-4.855, -3.364, 7.0], [-1.618, -1.121, 7.0], [-8.092, -5.606, 7.0], [-2.428, -10.091, 7.085], [-8.901, -1.121, 7.085], [-5.664, -5.606, 7.085], [-2.428, -3.364, 7.085], [0.809, -7.848, 7.085]]}, "structure_after_dft": {"cell_A": [[-9.71, 0.0, 0.0], [3.237, -11.212, 0.0], [0.0, 0.0, 29.791]], "symbols": ["Mo", "S", "Se", "Mo", "S", "Se", "Mo", "S", "Se", "Mo", "S", "Se", "Mo", "S", "Se", "Mo", "S", "Se", "Mo", "S", "Se", "Mo", "S", "Se", "Mo", "S", "Se", "Mo", "S", "Se", "Mo", "S", "Se", "Mo", "S", "Se", "Si", "Si", "Si", "Si", "Si", "Si", "Si", "Si", "Si", "Si", "Ni", "Ni", "Ni", "Ni", "Ni", "Si", "Si", "Si", "Si", "Si", "Si", "Si", "Si", "Si", "Si", "Ni", "Ni", "Ni", "Ni", "Ni", "Si", "Si", "Si", "Si", "Si", "Si", "Si", "Si", "Si", "Si", "Ni", "Ni", "Ni", "Ni", "Ni", "Si", "Si", "Si", "Si", "Si", "Si", "Si", "Si", "Si", "Si", "Ni", "Ni", "Ni", "Ni", "Ni", "Si", "Si", "Si", "Si", "Si", "Si", "Si", "Si", "Si", "Si", "Ni", "Ni", "Ni", "Ni", "Ni", "Si", "Si", "Si", "Si", "Si", "Si", "Si", "Si", "Si", "Si", "Ni", "Ni", "Ni", "Ni", "Ni"], "positions_A": [[-7.31, -18.656, 21.106], [-7.312, -16.789, 19.582], [-7.311, -16.784, 22.795], [-8.93, -15.85, 21.099], [-8.923, -13.981, 19.583], [-8.936, -13.982, 22.793], [-10.547, -13.048, 21.088], [-10.536, -11.174, 19.574], [-10.558, -11.182, 22.788], [-4.075, -18.661, 21.081], [-4.088, -16.794, 19.553], [-4.063, -16.788, 22.769], [-5.693, -15.856, 21.095], [-5.704, -13.99, 19.568], [-5.682, -13.984, 22.782], [-7.312, -13.051, 21.103], [-7.325, -11.186, 19.579], [-7.302, -11.179, 22.791], [-8.931, -10.244, 21.112], [-8.938, -8.387, 19.584], [-8.922, -8.372, 22.796], [-0.84, -18.656, 21.066], [-0.826, -16.778, 19.547], [-0.85, -16.791, 22.765], [-2.457, -15.852, 21.062], [-2.451, -13.969, 19.533], [-2.461, -13.989, 22.761], [-4.076, -13.048, 21.072], [-4.074, -11.18, 19.544], [-4.075, -11.185, 22.768], [-5.692, -10.252, 21.078], [-5.699, -8.392, 19.535], [-5.688, -8.381, 22.762], [-2.457, -10.245, 21.084], [-2.443, -8.372, 19.562], [-2.47, -8.376, 22.776], [0.036, -0.059, 16.404], [-3.213, -2.3, 16.398], [0.02, -6.776, 16.397], [-6.448, -4.548, 16.393], [-3.209, -9.04, 16.4], [-8.117, -2.173, 16.4], [-1.638, -4.435, 16.398], [1.594, -8.914, 16.396], [-4.88, -6.661, 16.395], [-4.89, 0.059, 16.402], [0.816, -4.478, 16.348], [-2.433, -6.734, 16.354], [-2.429, -0.002, 16.355], [-5.659, -8.965, 16.386], [-5.666, -2.244, 16.388], [-6.473, -7.848, 14.59], [0.0, -10.091, 14.59], [0.0, -3.364, 14.59], [-6.473, -1.121, 14.59], [-3.237, -5.606, 14.59], [-4.855, -10.091, 14.59], [-1.618, -1.121, 14.59], [-8.092, -5.606, 14.59], [-4.855, -3.364, 14.59], [-1.618, -7.848, 14.59], [-8.901, -1.121, 14.41], [-2.428, -3.364, 14.41], [0.809, -7.848, 14.41], [-5.664, -5.606, 14.41], [-2.428, -10.091, 14.41], [-6.473, -4.485, 12.618], [0.0, -6.727, 12.618], [0.0, 0.0, 12.618], [-3.237, -8.97, 12.618], [-3.237, -2.242, 12.618], [-4.855, -6.727, 12.618], [1.618, -8.97, 12.618], [-8.092, -2.242, 12.618], [-4.855, 0.0, 12.618], [-1.618, -4.485, 12.618], [-5.664, -8.97, 12.698], [-2.428, 0.0, 12.698], [0.809, -4.485, 12.698], [-5.664, -2.242, 12.698], [-2.428, -6.727, 12.698], [-6.473, -1.121, 10.805], [0.0, -3.364, 10.805], [-6.473, -7.848, 10.805], [-3.237, -5.606, 10.805], [0.0, -10.091, 10.805], [-4.855, -3.364, 10.805], [-8.092, -5.606, 10.805], [-4.855, -10.091, 10.805], [-1.618, -7.848, 10.805], [-1.618, -1.121, 10.805], [-5.664, -5.606, 10.728], [0.809, -7.848, 10.728], [-8.901, -1.121, 10.728], [-2.428, -10.091, 10.728], [-2.428, -3.364, 10.728], [-3.237, -8.97, 8.847], [-9.71, 0.0, 8.847], [-6.473, -4.485, 8.847], [-3.237, -2.242, 8.847], [0.0, -6.727, 8.847], [-4.855, 0.0, 8.847], [-8.092, -2.242, 8.847], [-4.855, -6.727, 8.847], [-1.618, -4.485, 8.847], [1.618, -8.97, 8.847], [-5.664, -2.242, 9.0], [0.809, -4.485, 9.0], [-5.664, -8.97, 9.0], [-2.428, -6.727, 9.0], [-2.428, 0.0, 9.0], [-3.237, -5.606, 7.032], [-6.473, -7.848, 7.032], [-6.473, -1.121, 7.032], [0.0, -10.091, 7.032], [0.0, -3.364, 7.032], [-1.618, -7.848, 7.032], [-4.855, -10.091, 7.032], [-4.855, -3.364, 7.032], [-1.618, -1.121, 7.032], [-8.092, -5.606, 7.032], [-2.428, -10.091, 7.088], [-8.901, -1.121, 7.088], [-5.664, -5.606, 7.088], [-2.428, -3.364, 7.088], [0.809, -7.848, 7.088]]}}], "notes_on_the_results": {"notes": ["the sheet is polar, so its ionisation energy and affinity are those of the side that faces the contact; on the free sheet's far side the vacuum level differs from that side's by −0.74 eV, in r²SCAN"]}, "run_times": ["starting structure from the learned potential PET-MAD, 2 runs (111 to 126 atoms): 50 to 62 s each on 16 vCPUs (AMD EPYC).", "r²SCAN+rVV10 relaxation in our DFT code, 2 runs (111 to 126 atoms): 259 to 415 s each on 60 vCPUs (AMD EPYC).", "r²SCAN+rVV10 single point in our DFT code, 2 runs (111 to 126 atoms): 170 to 236 s each on 60 vCPUs (AMD EPYC, Intel Xeon).", "r²SCAN+rVV10 single points on the whole and its two parts in our DFT code, 2 runs (111 to 126 atoms): 240 to 245 s each on 60 vCPUs (Intel Xeon)."]}